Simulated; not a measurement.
{"formula": "Cr2O5", "space_group": "Cmcm", "property": "electric field gradients and quadrupole couplings", "method": {"name": "r²SCAN+U+rVV10 (U = 1 eV on Cr)", "program": "dft", "known_error": "In our tests on 74 crystals, none a known magnet or with a U, 83 quadrupole couplings lay typically 10% from the measured ones, but small ones can be far off, and in four salts with nearly degenerate d orbitals Fe's Mössbauer splittings were mostly 1.6 to 3 times too large."}, "notes": ["The gradients are for atoms at rest. Vzz is the tensor's principal value of largest size. A coupling is the size of eQVzz/h, for the isotope's tabulated quadrupole moment Q (Stone, IAEA, INDC(NDS)-0833, 2021). A site's number counts its element's sites in the structure's order.", "The gradients are those of the magnetic state, whose order, uneven filling of the orbitals or slight distortion can give a site a gradient or an asymmetry that the structure's symmetry forbids. Where it makes a site's atoms differ, the largest is given. An NQR line leaves out the hyperfine field of that order, which would split it.", "The remaining notes are on the crystal's structure and ground state.", "In our tests on oxides, the gap in r²SCAN with a U missed measured ones by 0.5 eV on average, and was about as often too wide as too narrow.", "r²SCAN+U+rVV10 can choose the wrong magnetic order, or give one to a crystal that really has none."], "caution": "Some of these results are doubtful; see the notes after them.", "values": {"sites": {"Cr": {"Vzz_1e21_V_per_m2": 10.7, "asymmetry": 0.47, "isotope": "53Cr", "quadrupole_coupling_size_MHz": 38.9, "highest_NQR_line_MHz": 20.1}, "O1": {"Vzz_1e21_V_per_m2": 6.07, "asymmetry": 0.52, "Vzz_axis": "along c", "isotope": "17O", "quadrupole_coupling_size_MHz": 3.76, "highest_NQR_line_MHz": 1.08}, "O2": {"Vzz_1e21_V_per_m2": 1.67, "asymmetry": 0.84, "Vzz_axis": "along a", "isotope": "17O", "quadrupole_coupling_size_MHz": 1.03, "highest_NQR_line_MHz": 0.28}, "O3": {"Vzz_1e21_V_per_m2": -5.94, "asymmetry": 0.61, "Vzz_axis": "at 81° to its shortest bond (to Cr)", "isotope": "17O", "quadrupole_coupling_size_MHz": 3.68, "highest_NQR_line_MHz": 1.04}}}, "structure": {"cell": {"a": 3.578, "b": 9.992, "c": 10.812}, "sites": [["Cr", "8f", 0, 0.2014, 0.1006], ["O", "4c", 0, 0.2732, 0.25], ["O", "8f", 0, 0.048, 0.1157], ["O", "8f", 0, 0.2506, 0.5692]], "relaxed_in": "r²SCAN+U+rVV10 (U = 1 eV on Cr)", "starting_structure": "a calculated one from the Alexandria database"}, "ground_state": {"method": "r²SCAN+U+rVV10", "program": "dft", "energy_above_hull_meV_per_atom": 142, "magnetic_order": "antiferromagnetic"}, "notes_on_the_results": {"notes": ["By Löwdin's projections, O1's p orbital along the axis of Vzz holds 1.50 electrons, and the two across it 1.65 each on average; O2's p orbital along the axis of Vzz holds 1.46 electrons, and the two across it 1.48 each on average; O3's p orbital along the axis of Vzz holds 1.74 electrons, and the two across it 1.59 each on average. These counts move charge from anions to cations, so they compare only between sites with like neighbours, and to about 0.03 electron. In our tests an imbalance of under 0.2 electron followed the gradient poorly.", "Where the asymmetry is near 1, Vzz's sign and axis say little.", "The remaining notes are on the crystal's structure and ground state.", "The crystal's relaxation moved far from the starting structure.", "Another structure of this formula, one from the Materials Project in space group Pmmn, lies 30 meV per atom below the crystal.", "The electrons with a U may settle in several states, and this is the lowest that a search found in this cell."]}, "run_times": {"this_property": ["r²SCAN+U+rVV10 single point with electric field gradients (14 atoms, 192 k-points, spin-polarised): 24 s on 16 vCPUs (AMD EPYC).", "r²SCAN+U+rVV10 single point (14 atoms, 192 k-points, spin-polarised): 27 s on 16 vCPUs (AMD EPYC).", "Together these used 14 vCPU-minutes."]}}